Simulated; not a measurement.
{"formula": "Ba3SiO5", "space_group": "I4/mcm", "property": "point defect", "of": {"defect": "Si vacancy"}, "method": {"name": "r²SCAN supercell at one k-point, searched from several starting structures in PBEsol, corrected for its size, and set against HSE06's band edges", "program": "VASP 6.6.1, with our DFT code for the band edges and the permittivity, and pydefect 0.10.1 for the correction", "known_error": "This sort of defect wasn't checked systematically, but donors' levels deeper than 0.1 eV were 0.4 eV from measured ones on average, and anion vacancies' 0.6 eV, and localised holes were up to 0.8 eV too deep; formation energies were 0.5 eV off for Schottky and Frenkel pairs, nearly all in halides, and a like calculation of neutral oxygen vacancies was 0.8 eV off."}, "notes": ["Charges from +2 to −4 were calculated, in a supercell of 72 atoms whose images lie 10.3 Å apart. There, at one mean-value k-point, away from Γ, VASP relaxed 47 defect structures with PBEsol, and then, with r²SCAN, the best at each charge that the defect held. A relaxation stops, often at its first step in the second functional, once it is predicted to gain under 4 meV more in the first or 8 meV in the second, and that gain is counted. One that runs out of steps may have up to 50 meV left. The size correction (after Kumagai and Oba) uses a static permittivity of 20 to 28 by axis.", "The remaining notes are on the crystal's structure and ground state.", "The gap in r²SCAN is typically 20 to 30% too narrow, by our tests."], "caution": "Some of these results are doubtful; see the notes after them.", "structure": {"cell": {"a": 7.299, "c": 11.273}, "sites": [["Ba", "4a", 0, 0, 0.25], ["Ba", "8h", 0.1824, 0.6824, 0], ["Si", "4b", 0, 0.5, 0.25], ["O", "4c", 0, 0, 0], ["O", "16l", 0.1272, 0.6272, 0.3373]], "relaxed_in": "r²SCAN", "starting_structure": "a measured one from the Crystallography Open Database"}, "values": {"host_band_gap_eV": 5.01, "stable_charges": [2, 1, 0, -2, -3, -4], "further_charges_may_be_stable": true, "transition_levels": [{"charges": "+2/+1", "above_valence_band_eV": 0.57, "below_conduction_band_eV": 4.45}, {"charges": "+1/0", "above_valence_band_eV": 1.3, "below_conduction_band_eV": 3.71}, {"charges": "0/-2", "above_valence_band_eV": 1.5, "below_conduction_band_eV": 3.51}, {"charges": "-2/-3", "above_valence_band_eV": null, "below_conduction_band_eV": null}, {"charges": "-3/-4", "above_valence_band_eV": 1.96, "below_conduction_band_eV": 3.05, "kind": "hole localised at the defect"}], "formation_energy_with_fermi_level_at_valence_band_top_eV": {"+2": 1.64, "+1": 2.21, "0": 3.51, "-1": 5.02, "-2": 6.52, "-3": 8.16, "-4": 10.12}, "formation_energy_with_fermi_level_in_mid_gap_eV": 0.09, "growth_for_these_energies": {"favours_the_defect": "most", "chemical_potentials_from_elements_at_0_K_eV": {"Si": -9.65}, "in_equilibrium_with": ["O₂ gas at 1000 K and 1 bar", "solid BaO from the Materials Project"]}, "opposite_growth": {"chemical_potentials_from_elements_at_0_K_eV": {"Si": -1.01}, "in_equilibrium_with": ["solid Ba₂SiO₄ from the Materials Project", "solid Ba₃SiO from the Materials Project"], "adds_to_formation_energy_eV": 8.65}, "unpaired_electrons": {"+2": 0, "+1": 1, "0": 0, "-2": null, "-3": 1, "-4": 0}, "capture_of_a_carrier": {"charge_before": -3, "captures": "electron", "zero_phonon_line_eV": 3.05, "relaxation_energy_eV": 0.93, "mean_phonon_energy_meV": 40, "huang_rhys_factor": 23.2, "classical_barrier_to_nonradiative_capture_eV": 1.21, "emission_peak_if_radiative_eV": 2.12, "emission_width_at_300_K_eV": 0.56}}, "ground_state": {"method": "r²SCAN", "program": "our DFT code", "energy_above_hull_meV_per_atom": 0, "magnetic_order": "none"}, "notes_on_the_results": {"notes": ["Aligned by the mean electrostatic potential, HSE06's valence-band top lies 0.76 eV below r²SCAN's, and its conduction-band bottom 0.37 eV above r²SCAN's, whose gap is 3.89 eV with the supercell's settings. Unless it is said below, a deep level stays put while those edges move, so its depth changes by that edge's shift.", "The level (0/−2) takes more than one electron at once, but there the charge −1 lies 0.01 eV higher, so near that a negative U isn't shown. The level (−2/−3) isn't settled, since if the localised hole comes out too deep, it comes out too near the valence band. The crossing (−2/−4) doesn't depend on that, and lies 1.80 eV above the valence-band top. At the level (−3/−4) the hole is localised on a single O (one with 5 Ba neighbours). Its energy is taken from the orbital that it empties, in the distorted cell with that orbital filled, since r²SCAN would spread it out, and moves with the valence-band top from r²SCAN to HSE06.", "At a charge of −4, its 4 nearest O (at first 1.64 Å away) move about 0.4 Å outwards. At a charge of −2, its 4 nearest O (at first 1.64 Å away) move by up to 0.4 Å outwards and 0.1 Å inwards, and two O have formed a bond of 1.50 Å. At a charge of 0, its 4 nearest O (at first 1.64 Å away) move about 0.1 Å inwards, and 4 atoms have between them formed 2 O–O bonds of 1.51 Å. At a charge of +1, with one unpaired electron and 96% of the atoms' spin on four O, one O atom nearby moves 2.6 Å, into the empty site, and then has 1 O at 1.42 Å, while one other O atom moves 1.4 Å, and 4 atoms have between them formed 2 O–O bonds of 1.41 Å. At a charge of +2, one O atom nearby moves 2.0 Å, into the empty site, and then has 1 O at 1.37 Å, while one other O atom moves 1.6 Å, and 4 atoms have between them formed 2 O–O bonds of 1.36 Å. At a charge of −3 the defect has the localised hole. 70% of its orbital is on one O, with 13% on another O and 9% on one Ba nearby. The first O's 5 bonds to Ba, of 2.43 to 2.78 Å, lengthen by between 0.01 and 0.28 Å.", "At a charge of −3 the defect can capture an electron from the conduction-band bottom, which frees 3.05 eV. The atoms then move, by 5.1 amu^½ Å in mass-weighted distance, and give 0.93 eV to phonons, so the emission peaks at 2.12 eV. Of that relaxation, 0.38 eV is the correction for the cell's size, mostly for the ions' polarisation beyond it. The motion and its forces are only those within the cell. By the forces that set off that motion, the phonons' mean energy is 40 meV, and so the Huang–Rhys factor is 23. That makes the band 0.45 eV wide at half its height in the cold, and 0.56 eV at 300 K. The two states' parabolas cross 1.2 eV up, which is the classical barrier to capture without light. Any error in HSE06's gap passes into these energies. Stiff modes rule the phonons' mean energy, so the Huang–Rhys factor is a lower bound. The electron is taken from its band's edge, though by this method it first traps itself in this crystal, by perhaps 0.28 eV, which would lower the zero-phonon line by as much. In our tests in GaN, this method's emission peaks were 0.15 to 0.9 eV too low.", "At a charge of +2 at least one starting structure didn't settle, or rearranged the whole cell, and is left out. At a charge of −2 or above, the vacancy's holes can bond the anions around it in many ways. So further starting structures brought those anions together, or moved one towards the empty site. The most promising new structures, if any, were also relaxed in r²SCAN, and count where it finds them clearly lower. A still lower one isn't ruled out. The spin isn't settled, since with two unpaired electrons the charge of −2 lies only about 0.13 eV higher than with none.", "By this method a hole also traps itself in the perfect crystal, by 0.50 eV, so no more than the rest of its depth binds it to the defect.", "These numbers aren't settled, and are only for information. Counted from the valence-band top, the runs put the level (−2/−3) at 1.64 eV.", "O₂ is taken as no richer than at 1000 K and 1 bar, and all else is at 0 K. With the Fermi level less than 2.48 eV below the conduction-band bottom its energy is below zero, so it would form until it had pushed the Fermi level back.", "The size correction reaches 2.1 eV, so the energy at a charge of −4 is less sure. The level (+2/+1) lies inside r²SCAN's own valence band, and would leave the gap if it moved with that edge to HSE06's. By this method, the last hole at a charge of +2 is bound hardly more deeply, if at all, than one that traps itself in the perfect crystal, which gains 0.50 eV with its self-interaction avoided. So it may belong or pass to the host, and that charge may not be stable. The charge −3 is stable by only 0.16 eV, which is within this method's error, so it may not be stable at all. Each charge's spin was chosen at a k-point that splits degenerate levels, and in PBEsol unless another came close there, so a higher one may be the true one. Only the nearest neighbours are listed, so longer bonds may be left out. HSE06 often makes so wide a gap too narrow, by a few tenths of an eV or, in the widest, by over 2 eV, so levels may lie further from one edge or both than is given, and one just inside the true gap may be missed. The edges' error also passes into the formation energies of charged states, and of those with a shallow or localised carrier."]}, "run_times": {"this_property": ["Our DFT code, r²SCAN single point (18 atoms, 32 k-points): 8 s on 4 vCPUs (AMD EPYC).", "Our DFT code, HSE06 single point with band energies (18 atoms, 16 k-points, bands at 1 k-point): 31 s on 16 vCPUs (AMD EPYC).", "Our DFT code, r²SCAN single point with band energies (18 atoms, 75 k-points, bands at 4 k-points): 6 s on 4 vCPUs (AMD EPYC).", "Our DFT code, r²SCAN DFPT Γ-point phonons, permittivity and Born charges with their ground state (18 atoms, 32 k-points, further k-points of its own for the field's response): 26 s on 16 vCPUs (AMD EPYC).", "pydefect, finite-size charge corrections, 48 runs: 2 to 4 s each on 4 vCPUs, summing to 2.0 min.", "Its runs, timed or not, include those on the perfect crystal, and any on an element, but not those behind its hull of competing phases."]}}